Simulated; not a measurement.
{"formula": "Sr2Pd6Ge3", "space_group": "P-62m", "property": "orbital make-up of the electronic states", "method": {"name": "r²SCAN, with Löwdin's projections of the states", "program": "our DFT code", "known_error": "In our tests on 61 crystals, our DFT code and VASP agreed within 0.05 eV on a centre and 1 point on a share nine times in ten, but another choice of orbitals often changes a share by 10 to 60% of itself, and typically moves a centre by 0.1 eV, or by 0.3 for an early metal's d and 0.7 for a metal's p."}, "notes": ["Our DFT code projects the states on free atoms' orbitals, made orthogonal by Löwdin's method, and our own script averages over energy, so counts and shares are approximate.", "A shell's centre is the mean energy of the middle 80% of its filled states, over all its element's atoms, and its marks are the means around their 10% and 90% points. Its count includes its share of the bonds, so a formally empty shell has one too.", "Energies are from the Fermi level, and states are counted down to −12 eV, or −17 for Ge 4s and Ge 4p. A shell may have gaps between its marks, so its centre is a mean and needn't be a level. Weight in a distant band can pull a mark far out, and the centre too.", "Densities of states are of both spins, and are converged to about 5%, except beside narrow peaks and in dips. Those at the Fermi level are averaged over about 0.1 eV, so beside a steep edge they take in its tail.", "The rest of the states lies in shells that aren't named, such as most elements' outer s, or in no orbital, as between the atoms. Most metals' empty p shells aren't projected on, so their neighbours' counts and shares take in part of that weight.", "The empty d shell of Sr is projected on for the shares, and not for the counts.", "The d shell of Sr is wide enough to take in part of the neighbours' states, so its weight at the Fermi level can be too high."], "values": {"filled_shells": {"Pd 4d": {"electrons_per_atom": 9.4, "centre_eV": -2.95, "lower_mark_eV": -4.5, "upper_mark_eV": -1.4}, "Ge 4s": {"electrons_per_atom": 1.5, "centre_eV": -8.8, "lower_mark_eV": -9.7, "upper_mark_eV": -2.8}, "Ge 4p": {"electrons_per_atom": 3.0, "centre_eV": -3.05, "lower_mark_eV": -4.8, "upper_mark_eV": -0.4}}, "states_at_the_fermi_level_per_eV_per_atom": 0.38, "mean_states_per_eV_per_atom_in_ranges_from_the_fermi_level": {"−1.5 to 0 eV": 0.61, "−0.3 to 0 eV": 0.45, "0 to 0.3 eV": 0.46, "0 to 1.5 eV": 0.37}, "shares_at_the_fermi_level_percent": {"Ge 4p": 40, "Pd 4d": 36, "Sr 4d": 11, "Ge 4s": 2, "the rest": 10}, "states_at_the_fermi_level_per_eV_per_atom_of_its_element": {"Sr 4d": 0.24, "Pd 4d": 0.25, "Ge 4s": 0.03, "Ge 4p": 0.56}}, "structure": {"cell": {"a": 7.555, "c": 4.32}, "sites": [["Sr", "2c", "1/3", "2/3", 0], ["Pd", "3f", 0.207, 0, 0], ["Pd", "3g", 0.7026, 0, 0.5], ["Ge", "3g", 0.3668, 0, 0.5]], "relaxed_in": "r²SCAN", "starting_structure": "a calculated one from the Alexandria database"}, "ground_state": {"method": "r²SCAN", "program": "our DFT code", "energy_above_hull_meV_per_atom": 70, "magnetic_order": "none"}, "notes_on_the_results": {"notes": ["Within 1.5 eV of the Fermi level the density of states, per eV and atom and averaged over about 0.1 eV, is highest (1.21) at the lower end of that range. Within 1.5 eV of the Fermi level it is lowest (0.29) at +1.05 eV."]}, "run_times": {"this_property": ["Our DFT code, r²SCAN single point with density of states, 2 runs (11 atoms, 288 k-points, 1,500-point k-mesh for the density of states): 44 to 59 s each on 16 vCPUs (Intel Xeon).", "Of these, the runs added for the analysis of the shells (methods run: r²SCAN) used 16 vCPU-minutes.", "Of these, the runs added for the analysis of the Fermi level (methods run: r²SCAN) used 12 vCPU-minutes.", "A calculation may also rest on runs that weren't added for it."]}}